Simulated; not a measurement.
{"formula": "ScInS3", "space_group": "Cmc2_1", "property": "point defect", "of": {"defect": "Mg on In's site"}, "method": {"name": "HSE06 supercell at one k-point, with the atoms held where r²SCAN+rVV10 left them after a search in PBEsol, and corrected for its size", "program": "VASP 6.6.1, with our DFT code for the band gap and the permittivities, and pydefect 0.10.1 for the correction", "known_error": "Only two deep acceptors' levels were checked, which were 0.06 and 0.13 eV deeper than measured; it binds localised holes less deeply than our study in r²SCAN, by up to 2 eV in the widest gaps."}, "notes": ["Charges from +1 to −1 were calculated, in a supercell of 50 atoms whose images lie 10.0 Å apart. There, at one mean-value k-point, away from Γ, VASP relaxed ten defect structures with PBEsol, and then, with r²SCAN+rVV10, the best at each charge that the defect held. A relaxation stops, often at its first step in the second functional, once it is predicted to gain under 4 meV more in the first or 8 meV in the second, and that gain is counted. One that runs out of steps may have up to 50 meV left. The size correction (after Kumagai and Oba) uses a static permittivity of 7.9 to 15.0 by axis.", "This Mg has no valence electron left to give once the defect's charge is −1, so at +1 the further holes are on the host's atoms. Only the nearest neighbours are listed, so longer bonds may be left out.", "The remaining notes are on the crystal's structure and ground state.", "The gap in r²SCAN+rVV10 is typically 20 to 30% too narrow, by our tests."], "caution": "Some of these results are doubtful; see the notes after them.", "structure": {"cell": {"a": 3.87, "b": 19.009, "c": 6.332}, "sites": [["Sc", "4a", 0, 0.1698, 0], ["In", "4a", 0, 0.3897, 0.0615], ["S", "4a", 0, 0.0602, 0.7466], ["S", "4a", 0, 0.2738, 0.2669], ["S", "4a", 0, 0.3924, 0.682]], "relaxed_in": "r²SCAN+rVV10", "starting_structure": "a calculated one from the Alexandria database"}, "values": {"host_band_gap_eV": 2.67, "stable_charges": [1, -1], "transition_levels": [{"charges": "+1/-1", "above_valence_band_eV": 0.32, "below_conduction_band_eV": 2.36}]}, "ground_state": {"method": "r²SCAN+rVV10", "program": "our DFT code", "energy_above_hull_meV_per_atom": 52, "magnetic_order": "none"}, "notes_on_the_results": {"notes": ["VASP then ran HSE06 on three of the defect's structures and on the perfect cell, with the atoms held. Those are the states that were stable in r²SCAN or might become so, and the hybrid hasn't tested any other charge. The valence-band top is the perfect cell's highest level, moved by r²SCAN's step from its k-point to the true top, and the gap of 2.7 eV is HSE06's by our DFT code.", "As the Fermi level rises through the gap, the defect's charge goes from +1 to −1. (+1/−1) lies 0.32 eV above the valence-band top and 2.36 eV below the conduction-band bottom. It takes more than one electron at once (negative U), and there the charge 0 lies 0.23 eV higher.", "Counting from the valence-band top, the study from r²SCAN+rVV10's energies, in the same gap, has (+1/0) at 0.10 eV; (0/−1) at 0.24 eV. That study's energy at a charge of 0 isn't plain r²SCAN's, whose self-interaction tends to spread a carrier. The trapped hole's energy is taken from its orbital, as calculated in the same structure without that carrier.", "At a charge of −1, it has 4 S at 2.36 to 2.51 Å, where In had 4 S at 2.40 to 2.56 Å. At a charge of +1, it has 4 S at 2.37 to 2.51 Å, where In had 4 S at 2.40 to 2.56 Å, and one S atom has moved 1.0 Å off its site, and two S have formed a bond of 2.13 Å.", "HSE06 often makes so wide a gap too narrow, by a few tenths of an eV or, in the widest, by over 2 eV, so levels may lie further from one edge or both than is given, and one just inside the true gap may be missed."]}, "run_times": {"this_property": ["Our DFT code, r²SCAN single point, 2 runs (10 atoms): 6 s (36 k-points) and 12 s (200 k-points) on 4 vCPUs (AMD EPYC).", "Our DFT code, r²SCAN single point with band energies, 2 runs (10 atoms, 36 k-points): 6 s (bands at 14 k-points) and 23 s (bands at 62 k-points) on 4 vCPUs (AMD EPYC).", "Our DFT code, HSE06 single point with band energies (10 atoms, 36 k-points, bands at 1 k-point): 43 s on 16 vCPUs (AMD EPYC).", "Our DFT code, r²SCAN single point with band energies (10 atoms, 135 k-points, bands at 4 k-points): 14 s on 4 vCPUs (AMD EPYC).", "Our DFT code, r²SCAN DFPT Γ-point phonons, permittivity and Born charges with their ground state (10 atoms, 60 k-points, further k-points of its own for the field's response): 54 s on 16 vCPUs (AMD EPYC).", "pydefect, finite-size charge corrections, 19 runs: 2 to 5 s each on 4 vCPUs (AMD EPYC), summing to 54 s.", "Its runs, timed or not, include those on the perfect crystal, and the semilocal search for the defect's structures."]}}